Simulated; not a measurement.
{"formula": "Sr2Ni5Sn4", "space_group": "C2/m", "property": "relaxed structure and formation energy", "method": {"name": "r²SCAN", "program": "dft", "known_error": "On alloys and other crystals with few anions or none in our tests, it missed measured formation enthalpies by 0.05 eV per atom and volumes by 1.5% on average. Its competing phases and elements may have used any of our builds. Put on one zero, their energies agreed within 0.13 meV per atom in nine of ten, but about one magnetic run in fifty ended in another state."}, "notes": ["The values with spin–orbit coupling rest on a further run, with no atom moved. All the others leave it out.", "The hull is built from a list of measured and predicted phases of these elements, in the same method. Most of those were relaxed by a learned potential and then loosely by DFT, which in a few left the potential's cell as it was.", "In our tests the cohesive energies of 22 transition metals missed by 0.4 eV per atom on average, and a compound carries its elements' errors in proportion.", "The states at the Fermi level are averaged over about 0.1 eV.", "A label such as Ni1 counts that element's sites, in the structure's order.", "The formation energy is relative to fcc Sr (ferromagnetic in r²SCAN, unlike the real metal; the moments lower that metal by about 8 meV per Sr atom), ferromagnetic fcc Ni and grey Sn.", "Our list of phases has no other structure of this formula, so none was compared.", "r²SCAN puts grey tin, the reference for Sn, about 0.1 eV per atom too far below white tin, the metal (against the real difference in Mehl et al., arXiv:2010.07168). So a metal's formation energy can be about 0.1 eV too high for each Sn atom, as our fit to measured intermetallics also finds, with a wide scatter. That changes its energy above the hull only where elemental Sn is a competing phase."], "caution": "Some of these results are doubtful; see the notes after them.", "values": {"formation_energy_eV_per_atom": -0.339, "energy_above_hull_meV_per_atom": 48, "cohesive_energy_eV_per_atom": 3.97, "band_gap_eV": 0.0, "states_at_fermi_level_per_eV_per_atom": 0.46, "unenhanced_sommerfeld_coefficient_mJ_per_K2_per_mol_of_atoms": 1.09, "density_g_per_cm3": 6.88, "volume_Å3_per_atom": 20.69, "magnetic_order": "none", "formation_energy_with_spin_orbit_eV_per_atom": -0.339, "band_gap_with_spin_orbit_eV": 0.0, "states_at_fermi_level_with_spin_orbit_per_eV_per_atom": 0.47, "dimensions_of_bonding": 3, "is_polar": false, "nearest_neighbours_Å": {"Ni–Ni": 2.41, "Ni–Sn": 2.48, "Sr–Ni": 3.21}, "neighbours": {"Sr": "3 Ni (2 at 3.21 and 1 at 3.37 Å) and 7 Sn at 3.35 to 3.58 Å [1 more Sn at 3.90 Å]", "Ni1": "6 Ni (2 at 2.41 and 4 at 2.75 Å, the nearest two 180° apart) and 6 Sn (4 at 2.75 and 2 at 3.09 Å)", "Ni2": "3 Ni (1 at 2.41 and 2 at 2.82 Å), 4 Sn (1 at 2.51, 1 at 2.52 and 2 at 2.59 Å) and 2 Sr at 3.21 Å", "Ni3": "4 Sn (3 at 2.48 and 1 at 2.53 Å), 4 Ni (2 at 2.75 and 2 at 2.82 Å) and 1 Sr at 3.37 Å", "Sn1": "4 Ni (2 at 2.48, 1 at 2.52 and 1 at 3.09 Å), 1 Sn at 3.26 Å and 5 Sr (2 at 3.42, 1 at 3.50 and 2 at 3.58 Å)", "Sn2": "7 Ni at 2.48 to 2.75 Å and 2 Sr at 3.35 Å [1 more Sr at 3.90 Å]"}, "lowest_mixture_of_other_formulas": [{"formula": "Ni3Sn2", "space_group": "Pnma", "share_of_atoms": 0.455, "formation_energy_eV_per_atom": -0.215, "structure_is_from": "the Materials Project"}, {"formula": "SrSn", "space_group": "Cmcm", "share_of_atoms": 0.364, "formation_energy_eV_per_atom": -0.795, "structure_is_from": "the Materials Project"}, {"formula": "Ni", "share_of_atoms": 0.182}], "energy_above_that_mixture_meV_per_atom": 48}, "structure": {"cell": {"a": 12.778, "b": 4.207, "c": 9.23, "beta": 113.45}, "sites": [["Sr", "4i", 0.311, 0, 0.3407], ["Ni", "2a", 0, 0, 0], ["Ni", "4i", 0.1424, 0, 0.8901], ["Ni", "4i", 0.4822, 0, 0.7992], ["Sn", "4i", 0.0411, 0, 0.3537], ["Sn", "4i", 0.3506, 0, 0.9434]], "relaxed_in": "r²SCAN", "before_relaxation": {"source": "a guess, made by putting other elements into a known structure and scaling its cell", "space_group": "C2/m", "cell": {"a": 12.73, "b": 4.114, "c": 9.749, "beta": 118.42}, "sites": [["Sr", "4i", 0.3243, 0, 0.3576], ["Ni", "2a", 0, 0, 0], ["Ni", "4i", 0.1638, 0, 0.9255], ["Ni", "4i", 0.4661, 0, 0.8086], ["Sn", "4i", 0.0318, 0, 0.3006], ["Sn", "4i", 0.3562, 0, 0.9486]]}}, "notes_on_the_results": {"notes": ["DFT reaches this structure both by itself and after a learned potential has taken the relaxation's first steps. No distortion of lower symmetry was looked for, except any that an order of spins or orbitals brings, so the crystal may be unstable against one.", "The crystal's relaxation moved far from the starting structure.", "No lower state came from starting with parallel spins."]}, "run_times": {"relaxation_and_ground_state": ["The learned potential PET-OMat, first guess at the structure, which DFT may not use (11 atoms): 9 s on 4 vCPUs (Intel Xeon).", "r²SCAN single point, 3 runs (11 atoms): from 16 s (144 k-points, light settings) to 24 s (48 k-points, spin-polarised) on 4 vCPUs (AMD EPYC), summing to 59 s.", "r²SCAN single point, 3 runs (11 atoms): from 10 s (144 k-points, spin-polarised, light settings) to 17 s (432 k-points) on 16 vCPUs (AMD EPYC), summing to 38 s.", "r²SCAN relaxation, 3 runs (11 atoms): from 8 s (81 k-points, 2 steps) to 17 s (180 k-points, 6 steps) on 16 vCPUs (AMD EPYC), summing to 38 s.", "r²SCAN single point with band energies (11 atoms, 240 k-points, bands at 282 k-points): 17 s on 16 vCPUs (AMD EPYC).", "r²SCAN single point with density of states (11 atoms, 108 k-points, 864-point k-mesh for the density of states): 12 s on 16 vCPUs (AMD EPYC).", "r²SCAN+SOC single point with density of states (11 atoms, 108 k-points, 864-point k-mesh for the density of states): 79 s on 16 vCPUs (AMD EPYC).", "Together these used 54 vCPU-minutes."]}}